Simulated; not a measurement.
{"formula": "CuInSeS", "space_group": "I2_12_12_1", "property": "spin–orbit splittings at the band edges", "method": {"name": "r²SCAN with spin–orbit coupling", "program": "dft", "known_error": "In our tests on 11 semiconductors with no atom heavier than tellurium, r²SCAN's split-off energies were typically 5% under the measured ones (in Carrier and Wei, arXiv:cond-mat/0403409), while its gaps are usually too narrow, and its spin splittings have had only one test against measurement (Sakano et al., arXiv:1205.3005)."}, "notes": ["The bands, and so the gap, were made self-consistent with spin–orbit coupling, with no atom moved.", "The remaining notes are on the crystal's structure and ground state.", "r²SCAN puts Cu's and Ag's filled d levels too high, so such a compound's gap is typically 0.6 to 1.1 eV too narrow, and can close."], "caution": "Some of these results are doubtful; see the notes after them.", "structure": {"cell": {"a": 5.653, "b": 5.663, "c": 11.411}, "sites": [["Cu", "4c", 0, 0.25, 0.14], ["In", "4c", 0, 0.25, 0.6274], ["Se", "4b", 0.25, 0.4639, 0], ["S", "4a", 0.2275, 0, 0.25]], "relaxed_in": "r²SCAN", "starting_structure": "a calculated one from the Materials Project"}, "values": {"r²SCAN_gap_without_the_coupling_eV": 0.2, "r²SCAN_gap_with_the_coupling_eV": 0.19, "valence_top_at": "Γ", "conduction_bottom_at": "Γ", "valence_spin_splitting_meV": 1, "valence_spin_splitting_coefficient_α_eV_Å": 0.06, "conduction_spin_splitting_meV": 0, "conduction_spin_splitting_coefficient_α_eV_Å": 0.21}, "measured": ["Measured on CuInSSe (I-42d): band gap 1.25 eV (powder, diffuse reflectance).", "Measured on InCuSeS (alloy, I-42d): band gap 1.2 eV."], "ground_state": {"method": "r²SCAN", "program": "dft", "energy_above_hull_meV_per_atom": 5, "magnetic_order": "none"}, "notes_on_the_results": {"notes": ["r²SCAN's gap with the coupling, 0.19 eV, is well under HSE06's with spin–orbit coupling, 0.94, which can make the spin splittings many times too large.", "Without the coupling, the valence edge at Γ has three levels within 49 meV. With it, the second pair of levels there lies 35 meV lower than the first, and the third 72 meV lower. The closest fit to one threefold level has a split-off energy of 43 meV. That doesn't count as a value, since unrelated levels can fit so small an energy by chance.", "Without the coupling, the conduction edge isn't a threefold level that lies clear of the other bands, so it gets no split-off energy.", "Spins at the valence edge: the band's two branches lie within 1 meV of each other. Near Γ they part by 2αk, with a linear coefficient α of 0.06 eV Å in every direction. The spins point towards the point or away from it, in a radial pattern, one way where k lies along [0 1 0] and the other way where it lies across that. Their component along any one axis makes up at most 63% of their squared length, with each direction of k weighted by its splitting squared.", "Spins at the conduction edge: the band's two branches lie within 1 meV of each other. Near Γ they part by 2αk, with a linear coefficient α of 0.21 eV Å along [0 1 0], 0.14 along [1 0 0], and 0.06 at right angles to both. The spins point towards the point or away from it, in a radial pattern, one way where k lies along [0 1 0] and the other way where it lies across that. Their component along any one axis makes up at most 67% of their squared length, with each direction of k weighted by its splitting squared."]}, "run_times": {"this_property": ["r²SCAN+SOC single point with band energies (8 atoms, 75 k-points, with a search for the band edges): 63 s on 16 vCPUs (AMD EPYC)."]}}